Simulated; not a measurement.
{"formula": "FeNiP", "space_group": "P-62m", "property": "surface energy and work function", "of": {"face": "(1 1 -2 1)", "terminations": ["2 P, with 2 Fe at 0.22 Å beneath it as cut", "NiP, with Fe at 0.42 Å beneath it as cut"]}, "method": {"name": "r²SCAN on a slab", "program": "dft", "known_error": "In our r²SCAN tests on four faces of Fe and Ni, work functions were 0.25 to 1.0 eV too low, and Fe's mean surface energy matched measurement; other magnets' are untested."}, "notes": ["The slab was started in the crystal's magnetic order, and no other was tried at the face.", "The surface stress is rough: in our test on one face of a metal, it went from 0.8 to 1.9 N/m with the mesh and the thickness.", "The moments are sizes, for each element's outermost atoms, however deep those lie. Each is within a sphere whose radius is about 0.4 of its atom's shortest bond, so a change in that bond at the face changes the value by that alone.", "The cut breaks 19.8 Fe–Ni (2.62 to 2.71 Å), 15.4 Fe–P (2.34 to 2.49 Å), 11.0 Ni–P (2.20 to 2.29 Å) and 4.4 Ni–Ni (2.56 Å) bonds per nm², for the two new faces together.", "The slab's two sides differ, so its energy and stress are their means, and any pair of numbers is in the order of the terminations.", "The slab is bare and stoichiometric. A learned potential (PET-OMat) chose its cut and starting positions, from which r²SCAN relaxed it, with its middle held. A reconstruction may have been missed, and no other thickness was tried.", "The remaining notes are on the crystal's structure and ground state.", "A real form can lie above another if it is made at high pressure or temperature. DFT can also misrank two forms, as r²SCAN puts rutile above anatase, and hcp Co above bcc.", "r²SCAN puts the magnetic metals Cr, Fe and Co too low in energy beside many of their compounds, so one that has been made can seem unstable, most of all where that element is among its competing phases.", "r²SCAN can give a metal moments that are too large, or that the real one lacks, and can choose the wrong order."], "caution": "The crystal's structure or ground state is in some doubt; see the notes after the results.", "structure": {"cell": {"a": 5.809, "c": 3.464}, "sites": [["Fe", "3f", 0.4056, 0, 0], ["Ni", "3g", 0.7452, 0, 0.5], ["P", "1a", 0, 0, 0], ["P", "2d", "1/3", "2/3", 0.5]], "relaxed_in": "r²SCAN", "starting_structure": "a calculated one from the Materials Project", "slab": {"atoms": 90, "thickness_A": 11.2, "surface_cell": {"a": 9.06, "b": 10.03, "gamma": 90.0}}}, "values": {"mean_surface_energy_J_per_m2": 1.29, "work_function_eV": [4.78, 4.73], "mean_tensile_surface_stress_averaged_over_directions_N_per_m": 2.5, "outer_atoms_move_out_from_slab_middle_A": [{"P": 0.0}, {"Ni": -0.16, "P": 0.05}], "moment_within_spheres_of_topmost_atoms_μB": [{"Fe": 2.69}, {"Fe": 2.81}], "their_moment_within_spheres_in_the_crystal_μB": [{"Fe": 2.63}, {"Fe": 2.5}]}, "ground_state": {"method": "r²SCAN", "program": "dft", "energy_above_hull_meV_per_atom": 12, "magnetic_order": "antiferromagnetic"}, "notes_on_the_results": {"notes": ["The remaining notes are on the crystal's structure and ground state.", "The crystal lies 12 meV per atom above another structure of this formula, one built by analogy with a form of FeCoP, in space group Pnma.", "In its magnetic order, a distortion strains the crystal by up to 0.4% and shifts atoms by up to 0.02 Å, which is averaged out in the structure that is given."]}, "run_times": {"this_property": ["The learned potential PET-OMat, first guess at the structure, which DFT may not use (18 atoms): 13 s on 4 vCPUs (Intel Xeon).", "The learned potential PET-OMat, screening and relaxations of candidate slabs, 3 runs (at most 96 atoms): from 63 s (1 face) to 3.5 min (9 faces) on 16 vCPUs (AMD EPYC), summing to 5.8 min.", "r²SCAN relaxation in a fixed cell, 3 runs (spin-polarised, cell with vacuum, 5 steps): from 2.1 min (54 atoms, 28 k-points) to 3.4 min (90 atoms, 16 k-points) on 16 vCPUs (AMD EPYC), summing to 8.0 min.", "r²SCAN single point, 6 runs (spin-polarised): from 47 s (18 atoms, 1,120 k-points) to 5.0 min (90 atoms, 36 k-points, cell with vacuum) on 16 vCPUs (AMD EPYC), summing to 13 min.", "Together these used 7.1 vCPU-hours.", "These runs were for 3 cuts of its faces together."]}}